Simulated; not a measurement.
{"formula": "C14H18Br4GeN2", "space_group": "C2/m", "property": "orbital make-up of the electronic states", "method": {"name": "r²SCAN+rVV10, with Löwdin's projections of the states", "program": "our DFT code", "known_error": "In our tests on 61 crystals, our DFT code and VASP agreed within 0.05 eV on a centre and 1 point on a share nine times in ten, but another choice of orbitals often changes a share by 10 to 60% of itself, and typically moves a centre by 0.1 eV, or by 0.3 for an early metal's d and 0.7 for a metal's p."}, "notes": ["Our DFT code projects the states on free atoms' orbitals, made orthogonal by Löwdin's method, and our own script averages over energy, so counts and shares are approximate.", "A shell's centre is the mean energy of the middle 80% of its filled states, over all its element's atoms, and its marks are the means around their 10% and 90% points. Its count includes its share of the bonds, so a formally empty shell has one too.", "What a shell has below the lowest energy that is counted, as in the 2s bands of N, O and F, is left out, so its count can be short.", "Energies are from the valence-band top, and states are counted down to −12 eV, or −17 for Ge 4s. A shell may have gaps between its marks, so its centre is a mean and needn't be a level. Weight in a distant band can pull a mark far out, and the centre too.", "The shares of the highest filled and the lowest empty state are means over any states that are degenerate with them. Those within 0.3 eV can differ, since a flatter band nearby can outweigh that state.", "The rest of the states lies in shells that aren't named, such as most elements' outer s, or in no orbital, as between the atoms.", "These states are calculated without spin–orbit coupling, which would split Br 4p.", "The remaining notes are on the crystal's structure and ground state.", "In a crystal of molecules, the gap in r²SCAN+rVV10 was typically 35 to 45% narrower than by G₀W₀ in our tests."], "values": {"filled_shells": {"N 2p": {"electrons_per_atom": 3.3, "centre_eV": -5.3, "lower_mark_eV": -9.3, "upper_mark_eV": -1.9}, "H 1s": {"electrons_per_atom": 0.7, "centre_eV": -5.19, "lower_mark_eV": -9.2, "upper_mark_eV": -2.9}, "Ge 4s": {"electrons_per_atom": 1.2, "centre_eV": -9.31, "lower_mark_eV": -14.7, "upper_mark_eV": -5.9}, "Ge 4p": {"electrons_per_atom": 1.5, "centre_eV": -4.03, "lower_mark_eV": -6.8, "upper_mark_eV": -3.0}, "C 2p": {"electrons_per_atom": 2.9, "centre_eV": -4.88, "lower_mark_eV": -9.0, "upper_mark_eV": -1.6}, "Br 4p": {"electrons_per_atom": 5.4, "centre_eV": -1.5, "lower_mark_eV": -3.8, "upper_mark_eV": -0.5}}, "shares_within_0.3_eV_of_the_valence_band_top_percent": {"Br 4p": 98, "C 2p": 1}, "shares_within_0.3_eV_of_the_conduction_band_bottom_percent": {"Br 4p": 39, "Ge 4s": 37, "N 2p": 10, "C 2p": 3, "H 1s": 2, "the rest": 10}, "shares_of_the_highest_filled_state_percent": {"Br 4p": 98, "C 2p": 1}, "shares_of_the_lowest_empty_state_percent": {"Br 4p": 38, "Ge 4s": 37, "N 2p": 10, "H 1s": 2, "C 2p": 2, "the rest": 11}}, "structure": {"cell": {"a": 16.232, "b": 7.216, "c": 8.077, "beta": 113.18}, "sites": [["N", "4i", 0.1296, 0, 0.9988], ["H", "4i", 0.0792, 0, 0.7211], ["H", "4i", 0.1656, 0, 0.5466], ["H", "4i", 0.1885, 0, 0.276], ["H", "4i", 0.344, 0, 0.4501], ["H", "4i", 0.3658, 0, 0.9975], ["H", "8j", 0.0915, 0.3787, 0.6475], ["H", "8j", 0.2311, 0.3784, 0.3559], ["Ge", "2a", 0, 0, 0], ["C", "4i", 0.1399, 0, 0.8425], ["C", "4i", 0.2014, 0, 0.1544], ["C", "4i", 0.224, 0, 0.8353], ["C", "4i", 0.2315, 0, 0.6568], ["C", "4i", 0.2883, 0, 0.1612], ["C", "4i", 0.2989, 0, 0.9979], ["C", "4i", 0.3661, 0, 0.3391], ["Br", "8j", 0.0454, 0.2426, 0.2315]], "relaxed_in": "r²SCAN+rVV10", "starting_structure": "a measured one from the Crystallography Open Database"}, "ground_state": {"method": "r²SCAN+rVV10", "program": "our DFT code", "energy_above_hull_meV_per_atom": 139, "magnetic_order": "none"}, "run_times": {"this_property": ["Our DFT code, r²SCAN+rVV10 single point with density of states (39 atoms, 4×4×4 k-mesh, 648-point k-mesh for the density of states): 66 s on 16 vCPUs (AMD EPYC)."]}}